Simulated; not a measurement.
{"formula": "K4UO2(CO3)3", "space_group": "C2/c", "property": "refractive index and optical absorption", "method": {"name": "r²SCAN by independent particles, moved to HSE06's gap, without excitons, local fields, phonons or spin–orbit coupling", "program": "dft", "known_error": "In our tests on 54 crystals with direct gaps over 1.2 eV, it missed the refractive index measured below the gap by 3% on average, while Abbe numbers were about a quarter too high, and absorption near the edge was often only half the measured."}, "notes": ["The onsets share the error of HSE06's gap.", "The remaining notes are on the crystal's structure and ground state.", "Where empty 5f levels set the gap, that in r²SCAN can be far narrower than a hybrid functional's, and we haven't tested it against measurement.", "With spin–orbit coupling a gap in r²SCAN is usually too narrow, so it needn't be nearer the real one than the gap without."], "caution": "Some of these results are doubtful; see the notes after them.", "values": {"refractive_index_at_long_wavelengths": 1.63, "electronic_permittivity": 2.66, "refractive_index_at_589_nm": 1.65, "refractive_index_at_589_nm_by_polarisation": {"at 47° from a": 1.59, "along b": 1.68, "at 42° from c": 1.7}, "birefringence_at_long_wavelengths": 0.097, "birefringence_at_589_nm": 0.11, "abbe_number": 38, "onset_of_direct_absorption_at_1_per_μm_eV": 4.26, "onset_above_band_gap_eV": 0.0, "onset_of_direct_absorption_at_10_per_μm_eV": 5.04, "direct_absorption_at_589_nm_per_μm": 0, "efficiency_of_an_ideal_solar_cell_0.5_μm_thick_by_direct_absorption_percent": 0.0}, "structure": {"cell": {"a": 10.241, "b": 9.197, "c": 12.228, "beta": 95.02}, "sites": [["K", "8f", 0.1042, 0.1823, 0.0437], ["K", "8f", 0.1844, 0.3476, 0.3448], ["U", "4e", 0, 0.6966, 0.25], ["C", "4e", 0, 0.0091, 0.25], ["C", "8f", 0.1249, 0.4606, 0.5845], ["O", "4e", 0, 0.1455, 0.25], ["O", "8f", 0.042, 0.0675, 0.6703], ["O", "8f", 0.0632, 0.4747, 0.1599], ["O", "8f", 0.103, 0.3204, 0.5773], ["O", "8f", 0.1642, 0.3016, 0.8192], ["O", "8f", 0.1992, 0.4742, 0.0257]], "relaxed_in": "r²SCAN", "starting_structure": "a measured one from the Crystallography Open Database"}, "ground_state": {"method": "r²SCAN", "program": "dft", "energy_above_hull_meV_per_atom": 0, "magnetic_order": "none"}, "notes_on_the_results": {"notes": ["Every transition is moved up by 1.70 eV, which makes the least direct gap 4.26 eV, as in HSE06. That is also its band gap.", "The transition across r²SCAN's least direct gap, at Γ, is forbidden or nearly so: its Kane energy 2|p|²/m is under 0.01 eV. No transition at that point up to 3.0 eV higher has a mean Kane energy of 1 eV.", "Some polarisation reaches 1 per μm at 4.26 eV, and at 5.76 eV all of them do, a spread of 1.50 eV. The first polarisation lies at 29° from a and the last perpendicular to the bc plane, 34° apart. In between, the strongest absorption falls back to 0.10 per μm, at 4.72 eV.", "Up to 11 eV, the mean ε₂, smoothed, has 7 peaks, of which the lowest in energy and the most prominent are 3.1 at 5.2 eV, 0.93 at 6.7 eV, 3.0 at 9.0 eV and 3.6 at 9.6 eV.", "Local fields, which are strong in a molecule or a molecular ion, would lower the index most along its bonds, and can halve the birefringence, though they hardly changed a carbonate's. With an empty 5f shell, the real absorption can begin far under HSE06's gap. UO₃'s begins about 1 eV under it (Wei et al., Chem. Sci. 16, 6744, 2025), and uranyl salts absorb from 2.5 eV (Skrodzki et al., Sci. Rep. 8, 11629, 2018), though our HSE06 gives UO₂F₂ a gap of 5.0 eV. If p, d or f levels of uranium form a band edge, spin–orbit coupling mixes them, which can brighten a weak or forbidden transition, though not one that parity forbids, and can shrink the spread between polarisations. r²SCAN misplaces the f levels of uranium, so the transitions from or to them are unreliable.", "Spin–orbit coupling, which is left out, narrows the least direct gap by 0.20 eV, and may move the onsets by as much.", "A uranyl group also absorbs light from about 2.5 eV (Skrodzki et al., 2018, Sci. Rep. 8, 11629), by an excitation within the group, which a band gap leaves out."]}, "run_times": {"this_property": ["HSE06 single point with band energies (38 atoms, 16 k-points, bands at 3 k-points): 5.0 min on 16 vCPUs (AMD EPYC).", "r²SCAN single point with independent-particle optics, 2 runs (38 atoms, 30 k-points): 22 s (1 k-point for the optics, 85 empty bands) and 6.0 min (144 empty bands) on 16 vCPUs (AMD EPYC).", "Together these used 3.0 vCPU-hours."]}}